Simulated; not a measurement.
{"formula": "As5Se8", "space_group": "F-43m", "property": "optical response and colour of a metal", "method": {"name": "r²SCAN+rVV10", "program": "dft", "known_error": "In our tests on 21 metals, its reflectance near 633 nm missed the measured one by 4 percentage points in the median, but by 19 to 28 in copper, TiN and AuAl₂, and in an earlier test by 38 in VN."}, "notes": ["The spectrum is that of independent particles, without local fields or spin–orbit coupling. The free electrons' damping isn't calculated, but taken as 0.1 eV. The transitions between bands are smeared by 0.1 eV, and their lifetimes, which would smooth peaks and dips, are left out.", "A reflectance is a flat surface's at normal incidence, and the colour is that of its mirror reflection in daylight. They and ε are means over polarisations. The film is free-standing and has that mean ε, and the sunlight is AM1.5G. The sphere is far smaller than the wavelength, and a value for a range is a mean over photon energy. The dip is the lowest clear local minimum from 390 to 750 nm, and its place is only rough.", "The lowest plasmon is taken as the first energy at which ε₁ rises through zero with an ε₂ under 2, or under 5 if that zero is sharp. The strongest peak of energy loss can lie far higher. Over 8 eV ε₁ often grazes zero, so the plasmon can be many eV wide, and another zero could have counted. Its energy hasn't been tested against measurement."], "values": {"unscreened_plasma_energy_of_free_electrons_eV": 1.45, "lowest_plasmon_eV": 8.42, "interband_onset_eV": 0.72, "reflectance_percent": {"450 nm": 50, "550 nm": 42, "633 nm": 40, "650 nm": 43}, "permittivity_at_633_nm": {"ε1": 12, "ε2": 12}, "dip_in_reflectance": {"wavelength_nm": 600, "reflectance_percent": 38}, "interband_ε2": {"0.5 eV": 0.01, "0.75 eV": 1.3, "1 eV": 11, "1.25 eV": 7.4, "1.5 eV": 11, "2 eV": 10, "3 eV": 23, "5 eV": 8.5}, "colour_CIELAB": {"L*": 71, "a*": -2, "b*": -8, "C*": 8}, "sunlight_absorbed_by_an_opaque_piece_percent": 56, "daylight_through_a_10_nm_film_percent": 32, "absorption_of_a_small_sphere_in_water_um2_per_um3": {"400 to 700 nm": 5.9, "700 to 1350 nm": 2.3}, "mean_interband_ε2_from_800_to_2500_nm": 5.7}, "structure": {"cell": {"a": 11.023}, "sites": [["As", "4a", 0, 0, 0], ["As", "16e", 0.3859, 0.3859, 0.3859], ["Se", "16e", 0.1272, 0.1272, 0.1272], ["Se", "16e", 0.619, 0.619, 0.619]], "relaxed_in": "r²SCAN+rVV10", "starting_structure": "a calculated one from the Alexandria database"}, "ground_state": {"method": "r²SCAN+rVV10", "program": "dft", "energy_above_hull_meV_per_atom": 92, "magnetic_order": "none"}, "notes_on_the_results": {"notes": ["The mean ε₁ first rises through zero at 0.32 eV, but with an ε₂ of 5.9 that is too damped to count as a plasmon. The lowest zero that is sharp, or has little loss, is the plasmon at 8.42 eV.", "Up to 8 eV, the mean ε₂ of the transitions between bands has local peaks of 15 at 1.8 eV and 33 at 3.3 eV. It first reaches 1 at 0.72 eV. A clear window, in which it stays under 1 just above the plasmon, is looked for only where the plasmon lies under 5 eV.", "Between 0.5 and 5 eV, a small sphere of it in water absorbs with its most prominent peak at 3.92 eV, where its cross-section for each volume is 48 μm² per μm³ and ε is −4.2 + 8.7i. By 5 eV that cross-section has risen further, to 62. The sphere's plasmon needs ε₁ near −3.5 and a small ε₂."]}, "run_times": {"this_property": ["r²SCAN+rVV10 single point with independent-particle optics (13 atoms, 6×6×6 k-mesh, 93 empty bands, k·p interpolation between the k-points): 13 min on 4 vCPUs (AMD EPYC)."]}}